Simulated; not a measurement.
{"formula": "LaNiRhSbAs", "space_group": "P4/nmm", "property": "orbital make-up of the electronic states", "method": {"name": "r²SCAN, with Löwdin's projections of the states", "program": "our DFT code", "known_error": "In our tests on 61 crystals, our DFT code and VASP agreed within 0.05 eV on a centre and 1 point on a share nine times in ten, but another choice of orbitals often changes a share by 10 to 60% of itself, and typically moves a centre by 0.1 eV, or by 0.3 for an early metal's d and 0.7 for a metal's p."}, "notes": ["Our DFT code projects the states on free atoms' orbitals, made orthogonal by Löwdin's method, and our own script averages over energy, so counts and shares are approximate.", "A shell's centre is the mean energy of the middle 80% of its filled states, over all its element's atoms, and its marks are the means around their 10% and 90% points. Its count includes its share of the bonds, so a formally empty shell has one too.", "Energies are from the Fermi level, and states are counted down to −12 eV, or −17 for La 5d, Sb 5s, Sb 5p, As 4s and As 4p. A shell may have gaps between its marks, so its centre is a mean and needn't be a level. Weight in a distant band can pull a mark far out, and the centre too.", "Densities of states are of both spins, and are converged to about 5%, except beside narrow peaks and in dips. Those at the Fermi level are averaged over about 0.1 eV, so beside a steep edge they take in its tail.", "The rest of the states lies in shells that aren't named, such as most elements' outer s, or in no orbital, as between the atoms. Most metals' empty p shells aren't projected on, so their neighbours' counts and shares take in part of that weight.", "The d shell of La is wide enough to take in part of the neighbours' states, so its weight in the filled states and at the Fermi level can be too high.", "The f shell of La is empty in the free atom, so its count is mixed in from other states, and its weight in the filled states and at the Fermi level depends much on the projection.", "These states are calculated without spin–orbit coupling, which would split Sb 5p."], "caution": "The crystal's structure or ground state is in some doubt; see the notes after the results.", "structure": {"origin_choice": 2, "cell": {"a": 4.41, "c": 9.949}, "sites": [["La", "2c", 0.25, 0.25, 0.2683], ["Ni", "2c", 0.25, 0.25, 0.598], ["Rh", "2a", 0.75, 0.25, 0], ["Sb", "2c", 0.25, 0.25, 0.8547], ["As", "2b", 0.75, 0.25, 0.5]], "relaxed_in": "r²SCAN", "starting_structure": "a calculated one from the Open Quantum Materials Database"}, "values": {"filled_shells": {"La 5d": {"electrons_per_atom": 2.3, "centre_eV": -3.03, "lower_mark_eV": null, "upper_mark_eV": -0.5}, "La 4f": {"electrons_per_atom": 0.2, "centre_eV": -2.06, "lower_mark_eV": -5.4, "upper_mark_eV": -0.3}, "Ni 3d": {"electrons_per_atom": 8.9, "centre_eV": -2.26, "lower_mark_eV": -4.0, "upper_mark_eV": -1.2}, "Rh 4d": {"electrons_per_atom": 8.5, "centre_eV": -2.7, "lower_mark_eV": -4.6, "upper_mark_eV": -1.2}, "Sb 5s": {"electrons_per_atom": 1.5, "centre_eV": -10.34, "lower_mark_eV": -10.8, "upper_mark_eV": -7.2}, "Sb 5p": {"electrons_per_atom": 3.4, "centre_eV": -3.88, "lower_mark_eV": -5.3, "upper_mark_eV": -1.1}, "As 4s": {"electrons_per_atom": 1.6, "centre_eV": -11.51, "lower_mark_eV": -12.9, "upper_mark_eV": -6.2}, "As 4p": {"electrons_per_atom": 3.6, "centre_eV": -3.97, "lower_mark_eV": -6.3, "upper_mark_eV": -1.2}}, "states_at_the_fermi_level_per_eV_per_atom": 0.32, "mean_states_per_eV_per_atom_in_ranges_from_the_fermi_level": {"−1.5 to 0 eV": 0.59, "−0.3 to 0 eV": 0.44, "0 to 0.3 eV": 0.37, "0 to 1.5 eV": 0.46}, "shares_at_the_fermi_level_percent": {"Rh 4d": 42, "La 5d": 16, "Sb 5p": 14, "Ni 3d": 11, "As 4p": 7, "La 4f": 3, "As 4s": 1, "Sb 5s": 1, "the rest": 5}, "states_at_the_fermi_level_per_eV_per_atom_of_its_element": {"La 5d": 0.25, "La 4f": 0.054, "Ni 3d": 0.17, "Rh 4d": 0.68, "Sb 5s": 0.016, "Sb 5p": 0.23, "As 4s": 0.021, "As 4p": 0.11}}, "ground_state": {"method": "r²SCAN", "program": "our DFT code", "energy_above_hull_meV_per_atom": 0, "magnetic_order": "ferromagnetic", "kind_of_order_is_decided_in_this_method": false}, "notes_on_the_results": {"notes": ["Part of La 5d lies far down, among the s bands, which pull its lower mark down to −8.9 eV, so that isn't given as a value.", "Within 1.5 eV of the Fermi level the density of states, per eV and atom and averaged over about 0.1 eV, is highest (1.25) at the lower end of that range. Within 1.5 eV of the Fermi level it is lowest (0.29) at +1.20 eV.", "The remaining notes are on the crystal's structure and ground state.", "The magnetic order is undecided, since the lowest states are too close to rank with confidence. DFT often gives a metal weak moments that the real one lacks, so this one's may not be real."]}, "run_times": {"this_property": ["Our DFT code, r²SCAN single point with density of states (10 atoms, 256 k-points, 1,575-point k-mesh for the density of states, spin-polarised): 53 s on 16 vCPUs (AMD EPYC)."]}}